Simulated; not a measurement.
{"formula": "CrCo2Rh", "space_group": "I-4m2", "property": "electric field gradients and quadrupole couplings", "method": {"name": "r²SCAN", "program": "dft", "known_error": "In our tests on 74 crystals, none a known magnet or with a U, 83 quadrupole couplings lay typically 10% from the measured ones, but small ones can be far off, and in four salts with nearly degenerate d orbitals Fe's Mössbauer splittings were mostly 1.6 to 3 times too large."}, "notes": ["The gradients are for atoms at rest. Vzz is the tensor's principal value of largest size. A coupling is the size of eQVzz/h, for the isotope's tabulated quadrupole moment Q (Stone, IAEA, INDC(NDS)-0833, 2021). A site's number counts its element's sites in the structure's order.", "The gradients are those of the magnetic state, whose order, uneven filling of the orbitals or slight distortion can give a site a gradient or an asymmetry that the structure's symmetry forbids. Where it makes a site's atoms differ, the largest is given. An NQR line leaves out the hyperfine field of that order, which would split it.", "The remaining notes are on the crystal's structure and ground state.", "r²SCAN puts the magnetic metals Cr, Fe and Co too low in energy beside many of their compounds, so one that has been made can seem unstable, most of all where that element is among its competing phases.", "r²SCAN can give a metal moments that are too large, or that the real one lacks, and can choose the wrong order."], "caution": "Some of these results are doubtful; see the notes after them.", "structure": {"cell": {"a": 3.694, "c": 7.178}, "sites": [["Cr", "2a", 0, 0, 0], ["Co", "2b", 0, 0, 0.5], ["Co", "2c", 0, 0.5, 0.25], ["Rh", "2d", 0, 0.5, 0.75]], "relaxed_in": "r²SCAN", "starting_structure": "a calculated one from the Alexandria database"}, "values": {"sites": {"Cr": {"Vzz_1e21_V_per_m2": -1.14, "asymmetry": 0.0, "isotope": "53Cr", "quadrupole_coupling_size_MHz": 4.14, "highest_NQR_line_MHz": 2.07}, "Co1": {"Vzz_1e21_V_per_m2": 1.09, "asymmetry": 0.0, "Vzz_axis": "along c", "isotope": "59Co", "quadrupole_coupling_size_MHz": 11.1, "highest_NQR_line_MHz": 2.38}, "Co2": {"Vzz_1e21_V_per_m2": 1.89, "asymmetry": 0.0, "Vzz_axis": "along c", "isotope": "59Co", "quadrupole_coupling_size_MHz": 19.2, "highest_NQR_line_MHz": 4.12}, "Rh": {"Vzz_1e21_V_per_m2": 3.75, "asymmetry": 0.0}}}, "ground_state": {"method": "r²SCAN", "program": "dft", "energy_above_hull_meV_per_atom": 124, "magnetic_order": "ferrimagnetic"}, "notes_on_the_results": {"notes": ["By Löwdin's projections, Co1's d orbitals hold 7.69 electrons, and dxy + dx²−y² − (dxz + dyz)/2 − dz² is +0.15, with z along the axis of Vzz; Co2's d orbitals hold 7.73 electrons, and dxy + dx²−y² − (dxz + dyz)/2 − dz² is −0.07, with z along the axis of Vzz. These counts move charge from anions to cations, so they compare only between sites with like neighbours, and to about 0.03 electron. A positive imbalance makes Vzz more positive, but uneven p orbitals, which aren't counted, often outweigh it.", "At Cr and Rh, a coarser mesh of k-points may change the gradient by up to a quarter, or by 0.04 × 10²¹ V/m² where it is small."]}, "run_times": {"this_property": ["r²SCAN single point with electric field gradients, 2 runs (4 atoms, spin-polarised): 80 s (8,192 k-points) and 3.4 min (21,296 k-points) on 16 vCPUs (AMD EPYC).", "r²SCAN single point (4 atoms, 4,500 k-points, spin-polarised): 2.5 min on 4 vCPUs (AMD EPYC).", "Together these used 85 vCPU-minutes."]}}